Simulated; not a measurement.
{"formula": "LiCaPt2Si2", "space_group": "P-3m1", "property": "Bader charges", "method": {"name": "r²SCAN, with Bader's analysis of the density", "program": "our DFT code", "known_error": "In our tests on over 100 crystals, our DFT code's and VASP's mean charges of an element differed by 0.01 e in the median, and by about 0.3 e at most, in perchlorates, where our DFT code's match a calculation with all the electrons."}, "notes": ["A Bader charge is not an oxidation state: in a salt it's usually smaller, and in an alloy it also counts how the atoms share the space.", "Our own script averages the atoms' charges, and gives any maximum of the density on a bond between two like atoms of a non-metal or metalloid to those atoms.", "Electrons between the atoms, as in an electride, count as an atom's unless the density has a maximum there.", "The values leave out spin–orbit coupling."], "structure": {"cell": {"a": 4.167, "c": 6.883}, "sites": [["Li", "1a", 0, 0, 0], ["Ca", "1b", 0, 0, 0.5], ["Pt", "2d", "1/3", "2/3", 0.1856], ["Si", "2d", "1/3", "2/3", 0.8152]], "relaxed_in": "r²SCAN", "starting_structure": "a calculated one from the Alexandria database"}, "values": {"mean_charges_e": {"Li": 0.85, "Ca": 1.46, "Pt": -1.88, "Si": 0.72}, "mean_basin_volumes_Å3": {"Li": 3.0, "Ca": 13.8, "Pt": 28.3, "Si": 15.0}}, "ground_state": {"method": "r²SCAN", "program": "our DFT code", "energy_above_hull_meV_per_atom": 3, "magnetic_order": "none"}, "run_times": {"this_property": ["Our DFT code, r²SCAN single point with Bader charges (6 atoms, 972 k-points): 7 s on 4 vCPUs (AMD EPYC)."]}}